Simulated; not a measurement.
{"formula": "Ca2CrNbO6", "space_group": "Fm-3m", "property": "band gap", "method": {"name": "HSE06, without phonons or spin–orbit coupling", "program": "dft", "known_error": "In our tests on 44 magnetic insulators of 3d metals, HSE06 missed the measured gap, mostly an edge of absorption, by 0.7 eV on average, and was usually too wide."}, "notes": ["Whether the gap is direct is judged in the zone of the magnetic cell, which is twice as large as the crystal's primitive cell and folds its bands.", "Excitations within a partly filled d shell can absorb light far below this gap.", "The remaining notes are on the crystal's structure and ground state.", "r²SCAN+U can choose the wrong magnetic order, or give one to a crystal that really has none."], "values": {"band_gap_eV": 3.09, "gap_type": "indirect", "least_direct_gap_eV": 3.47, "sizes_of_the_largest_moments_within_atomic_spheres_μB": {"Cr": 2.35}}, "structure": {"cell": {"a": 7.784}, "sites": [["Ca", "8c", 0.25, 0.25, 0.25], ["Cr", "4a", 0, 0, 0], ["Nb", "4b", 0.5, 0.5, 0.5], ["O", "24e", 0.2486, 0, 0]], "relaxed_in": "r²SCAN+U (U = 1 eV on Cr)", "starting_structure": "a calculated one from the Alexandria database"}, "ground_state": {"method": "r²SCAN+U", "program": "dft", "energy_above_hull_meV_per_atom": 82, "band_gap_eV": 1.94, "magnetic_order": "antiferromagnetic"}, "notes_on_the_results": {"notes": ["The remaining notes are on the crystal's structure and ground state.", "The crystal lies 82 meV per atom above another structure of this formula, one from our own calculations in space group P2_1/c."]}, "run_times": {"this_property": ["HSE06 single point with band energies (20 atoms, 32 k-points, bands at 1 k-point, spin-polarised): 24 s on 16 vCPUs (Intel Xeon)."]}}